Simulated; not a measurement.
{"formula": "Cs2V5O13", "space_group": "I4mm", "property": "a calculation that gave no result", "of": {"calculation": "a switching path"}, "method": {"name": "a switching path, for the crystal as relaxed in r²SCAN+U (U = 1 eV on V)", "program": "The DFT code for the ground state"}, "notes": ["The remaining notes are on the crystal's structure and ground state.", "r²SCAN+U can choose the wrong magnetic order, or give one to a crystal that really has none.", "A U can give moments to a compound with one d electron that really has none, as it does the metal SrVO₃, and VO₂, whose ions really pair."], "caution": "Some of these results are doubtful; see the notes after them.", "structure": {"cell": {"a": 7.812, "c": 11.732}, "sites": [["Cs", "4b", 0, 0.5, 0], ["V", "2a", 0, 0, 0.1046], ["V", "8c", 0.2228, 0.2228, 0.7512], ["O", "2a", 0, 0, 0.9687], ["O", "8c", 0.17, 0.17, 0.1477], ["O", "8c", 0.2147, 0.2147, 0.3745], ["O", "8d", 0.2666, 0, 0.7333]], "relaxed_in": "r²SCAN+U (U = 1 eV on V)", "starting_structure": "a calculated one from the Materials Project"}, "ground_state": {"method": "r²SCAN+U", "program": "dft", "energy_above_hull_meV_per_atom": 0, "magnetic_order": "antiferromagnetic"}, "notes_on_the_results": {"notes": ["Those differ slightly, which adds to the error of any difference between the runs, and can by itself fail a check.", "The polarisation would be the change from a reference, a non-polar structure halfway to the reversed crystal, and each one that DFT was given couldn't be relaxed, or changed too far as it relaxed. The search found only far references, which take a large shear, or a shift of over 1.2 Å for some atom or 0.56 Å as a root mean square. A real crystal may well not switch by so long a route."]}, "run_times": {"this_calculation": ["The learned potential PET-OMat, screening of polarisation-switching paths (40 atoms, 2 paths): 52 s on 4 vCPUs (AMD EPYC).", "r²SCAN+U relaxation, with its SCF unconverged, 3 runs (40 atoms, 16 k-points, spin-polarised): 3.5 to 6.1 min each on 16 vCPUs, summing to 15 min.", "r²SCAN+U relaxation, unconverged, 3 runs (40 atoms, 16 k-points, spin-polarised, 40 steps): 3.6 to 4.5 h each on 16 vCPUs (Intel Xeon), summing to 12 h.", "r²SCAN+U relaxation, 9 runs (40 atoms, spin-polarised): from 79 s (40 k-points, 2 steps) to 8.4 min (36 k-points, 23 steps) on 16 vCPUs, summing to 39 min.", "r²SCAN+U single point, 3 runs (40 atoms, spin-polarised): from 60 s (90 k-points) to 4.0 min (72 k-points) on 16 vCPUs (Intel Xeon), summing to 6.8 min.", "r²SCAN+U single point (40 atoms, 60 k-points, spin-polarised): 5.4 min on 16 vCPUs (Intel Xeon).", "Together these used 216 vCPU-hours."]}}